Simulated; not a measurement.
{"formula": "Pd9InGa2", "space_group": "P4/mmm", "property": "orbital make-up of the electronic states", "method": {"name": "r²SCAN, with Löwdin's projections of the states", "program": "our DFT code", "known_error": "In our tests on 61 crystals, our DFT code and VASP agreed within 0.05 eV on a centre and 1 point on a share nine times in ten, but another choice of orbitals often changes a share by 10 to 60% of itself, and typically moves a centre by 0.1 eV, or by 0.3 for an early metal's d and 0.7 for a metal's p."}, "notes": ["Our DFT code projects the states on free atoms' orbitals, made orthogonal by Löwdin's method, and our own script averages over energy, so counts and shares are approximate.", "A shell's centre is the mean energy of the middle 80% of its filled states, over all its element's atoms, and its marks are the means around their 10% and 90% points. Its count includes its share of the bonds, so a formally empty shell has one too.", "Energies are from the Fermi level, and states are counted down to −12 eV, or −17 for In 5s, In 5p, Ga 4s and Ga 4p. A shell may have gaps between its marks, so its centre is a mean and needn't be a level. Weight in a distant band can pull a mark far out, and the centre too.", "Densities of states are of both spins, and are converged to about 5%, except beside narrow peaks and in dips. Those at the Fermi level are averaged over about 0.1 eV, so beside a steep edge they take in its tail.", "The rest of the states lies in shells that aren't named, such as most elements' outer s, or in no orbital, as between the atoms. Most metals' empty p shells aren't projected on, so their neighbours' counts and shares take in part of that weight.", "These states are calculated without spin–orbit coupling, which would split In 5p."], "values": {"filled_shells": {"Pd 4d": {"electrons_per_atom": 9.3, "centre_eV": -2.64, "lower_mark_eV": -4.5, "upper_mark_eV": -0.8}, "In 5s": {"electrons_per_atom": 1.1, "centre_eV": -6.06, "lower_mark_eV": -7.8, "upper_mark_eV": -0.7}, "In 5p": {"electrons_per_atom": 1.9, "centre_eV": -3.64, "lower_mark_eV": -5.8, "upper_mark_eV": -1.2}, "Ga 4s": {"electrons_per_atom": 1.2, "centre_eV": -6.47, "lower_mark_eV": -8.3, "upper_mark_eV": -0.6}, "Ga 4p": {"electrons_per_atom": 1.9, "centre_eV": -3.83, "lower_mark_eV": -5.7, "upper_mark_eV": -1.3}}, "states_at_the_fermi_level_per_eV_per_atom": 0.78, "mean_states_per_eV_per_atom_in_ranges_from_the_fermi_level": {"−1.5 to 0 eV": 1.27, "−0.3 to 0 eV": 1.03, "0 to 0.3 eV": 0.56, "0 to 1.5 eV": 0.24}, "shares_at_the_fermi_level_percent": {"Pd 4d": 78, "Ga 4s": 4, "Ga 4p": 3, "In 5s": 2, "In 5p": 2, "the rest": 11}, "states_at_the_fermi_level_per_eV_per_atom_of_its_element": {"Pd 4d": 0.81, "In 5s": 0.18, "In 5p": 0.16, "Ga 4s": 0.2, "Ga 4p": 0.15}}, "structure": {"cell": {"a": 3.935, "c": 11.708}, "sites": [["Pd", "1a", 0, 0, 0], ["Pd", "2e", 0, 0.5, 0.5], ["Pd", "2g", 0, 0, 0.338], ["Pd", "4i", 0, 0.5, 0.1759], ["In", "1c", 0.5, 0.5, 0], ["Ga", "2h", 0.5, 0.5, 0.3373]], "relaxed_in": "r²SCAN", "starting_structure": "a calculated one from the Alexandria database"}, "ground_state": {"method": "r²SCAN", "program": "our DFT code", "energy_above_hull_meV_per_atom": 54, "magnetic_order": "none"}, "notes_on_the_results": {"notes": ["Within 1.5 eV of the Fermi level the density of states, per eV and atom and averaged over about 0.1 eV, is highest (2.42) at the lower end of that range. Within 1.5 eV of the Fermi level it is lowest (0.12) at +0.90 eV."]}, "run_times": {"this_property": ["Our DFT code, r²SCAN single point with density of states (12 atoms, 243 k-points, 1,734-point k-mesh for the density of states): 17 s on 16 vCPUs (AMD EPYC)."]}}